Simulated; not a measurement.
{"formula": "AgIn5S8", "space_group": "P-42m", "property": "infrared spectrum", "method": {"name": "r²SCAN+rVV10, from the harmonic vibrations at Γ and the Born charges, with the response to a field in r²SCAN", "program": "dft", "known_error": "In our tests of r²SCAN on 200 measured infrared and Raman lines of 41 crystals, half of the frequencies were within 1.6% and nine in ten within 7%, soft ones worst, but no intensity was compared with a measurement."}, "notes": ["By symmetry, the optical modes are 5A1 + 3B1, seen in Raman spectra alone; 6B2 + 11E, seen in both Raman and infrared spectra; and 3A2, seen in neither.", "Only a few kinds of bond are examined in naming a mode's motion, so it may also stretch others.", "The lines are at their harmonic, transverse frequencies. Stability away from Γ wasn't calculated. Intensities are areas, averaged over directions and for a mole of the formula as it's written. A relative one has the largest as 100, and is null where symmetry forbids the line. Brackets give the direction of the field that is absorbed. Only the main shares of the kinetic energy are given.", "The remaining notes are on the crystal's structure and ground state.", "r²SCAN+rVV10 puts Cu's and Ag's filled d levels too high, so such a compound's gap is typically 0.6 to 1.1 eV too narrow, and can close."], "structure": {"cell": {"a": 5.57, "c": 11.335}, "sites": [["Ag", "1a", 0, 0, 0], ["In", "1b", 0.5, 0.5, 0.5], ["In", "4m", 0, 0.5, 0.2463], ["S", "4n", 0.2307, 0.2307, 0.3866], ["S", "4n", 0.271, 0.271, 0.8784]], "relaxed_in": "r²SCAN+rVV10", "starting_structure": "a calculated one from the Open Quantum Materials Database"}, "values": {"infrared_active_lines": 17, "strongest_line_cm-1": 259, "its_intensity_km_per_mol": 1146, "total_intensity_km_per_mol": 4003, "highest_polar_longitudinal_frequency_cm-1": 358, "lines": [{"frequency_cm-1": 38, "symmetry": "E (⊥ c)", "relative_intensity": 1, "raman_active": true, "kinetic_energy": "Ag 66%, S 18%, In 16%"}, {"frequency_cm-1": 47, "symmetry": "E (⊥ c)", "relative_intensity": 1, "raman_active": true, "kinetic_energy": "In 83%, S 16%"}, {"frequency_cm-1": 51, "symmetry": "B2 (∥ c)", "relative_intensity": 0, "raman_active": true, "kinetic_energy": "Ag 76%, S 15%"}, {"frequency_cm-1": 62, "symmetry": "A2", "relative_intensity": null, "raman_active": false, "kinetic_energy": "In 85%, S 15%"}, {"frequency_cm-1": 71, "symmetry": "E (⊥ c)", "relative_intensity": 2, "raman_active": true, "kinetic_energy": "In 82%, S 18%"}, {"frequency_cm-1": 72, "symmetry": "B1", "relative_intensity": null, "raman_active": true, "kinetic_energy": "In 88%"}, {"frequency_cm-1": 75, "symmetry": "A1", "relative_intensity": null, "raman_active": true, "kinetic_energy": "In 68%, S 32%"}, {"frequency_cm-1": 102, "symmetry": "E (⊥ c)", "relative_intensity": 4, "raman_active": true, "kinetic_energy": "In 75%, S 25%"}, {"frequency_cm-1": 106, "symmetry": "E (⊥ c)", "relative_intensity": 0, "raman_active": true, "kinetic_energy": "In 60%, S 39%"}, {"frequency_cm-1": 111, "symmetry": "B2 (∥ c)", "relative_intensity": 5, "raman_active": true, "kinetic_energy": "In 76%, S 22%"}, {"frequency_cm-1": 177, "symmetry": "E (⊥ c)", "relative_intensity": 32, "raman_active": true, "kinetic_energy": "S 65%, Ag 20%, In 15%", "motion": "stretches Ag–S"}, {"frequency_cm-1": 199, "symmetry": "A1", "relative_intensity": null, "raman_active": true, "kinetic_energy": "S 99%"}, {"frequency_cm-1": 202, "symmetry": "B2 (∥ c)", "relative_intensity": 1, "raman_active": true, "kinetic_energy": "S 90%"}, {"frequency_cm-1": 241, "symmetry": "B2 (∥ c)", "relative_intensity": 6, "raman_active": true, "kinetic_energy": "S 85%"}, {"frequency_cm-1": 242, "symmetry": "E (⊥ c)", "relative_intensity": 2, "raman_active": true, "kinetic_energy": "S 69%, In 31%", "motion": "stretches In–S"}, {"frequency_cm-1": 246, "symmetry": "A1", "relative_intensity": null, "raman_active": true, "kinetic_energy": "S 94%"}, {"frequency_cm-1": 259, "symmetry": "E (⊥ c)", "relative_intensity": 100, "raman_active": true, "kinetic_energy": "S 82%, In 17%", "motion": "stretches In–S"}, {"frequency_cm-1": 279, "symmetry": "A2", "relative_intensity": null, "raman_active": false, "kinetic_energy": "S 93%", "motion": "stretches In–S"}, {"frequency_cm-1": 291, "symmetry": "B2 (∥ c)", "relative_intensity": 66, "raman_active": true, "kinetic_energy": "S 72%, In 27%", "motion": "stretches In–S"}, {"frequency_cm-1": 301, "symmetry": "E (⊥ c)", "relative_intensity": 0, "raman_active": true, "kinetic_energy": "S 76%, In 24%", "motion": "stretches In–S"}, {"frequency_cm-1": 301, "symmetry": "B1", "relative_intensity": null, "raman_active": true, "kinetic_energy": "S 95%", "motion": "stretches In–S"}, {"frequency_cm-1": 304, "symmetry": "E (⊥ c)", "relative_intensity": 41, "raman_active": true, "kinetic_energy": "S 83%, In 17%", "motion": "stretches In–S"}, {"frequency_cm-1": 308, "symmetry": "A1", "relative_intensity": null, "raman_active": true, "kinetic_energy": "S 95%", "motion": "stretches In–S"}, {"frequency_cm-1": 312, "symmetry": "B2 (∥ c)", "relative_intensity": 21, "raman_active": true, "kinetic_energy": "S 88%", "motion": "stretches In–S"}, {"frequency_cm-1": 333, "symmetry": "E (⊥ c)", "relative_intensity": 67, "raman_active": true, "kinetic_energy": "S 81%, In 18%", "motion": "stretches In–S"}, {"frequency_cm-1": 338, "symmetry": "A1", "relative_intensity": null, "raman_active": true, "kinetic_energy": "S 80%, In 20%", "motion": "stretches In–S"}, {"frequency_cm-1": 350, "symmetry": "A2", "relative_intensity": null, "raman_active": false, "kinetic_energy": "S 92%", "motion": "stretches In–S"}, {"frequency_cm-1": 357, "symmetry": "B1", "relative_intensity": null, "raman_active": true, "kinetic_energy": "S 92%", "motion": "stretches In–S"}]}, "ground_state": {"method": "r²SCAN+rVV10", "program": "dft", "energy_above_hull_meV_per_atom": 64, "magnetic_order": "none"}, "notes_on_the_results": {"notes": ["The Born charges, as means over directions and each element's atoms, are 1.00 for Ag, 2.82 for In and −1.89 for S. A line's dipole needn't follow from the mean Born charges, since their principal values run from −2.61 to −1.01 for S.", "The remaining notes are on the crystal's structure and ground state.", "The crystal lies 64 meV per atom above another structure of this formula, one from the Materials Project in space group F-43m."]}, "run_times": {"this_property": ["r²SCAN+rVV10 finite-difference Γ-point phonons with their ground state (14 atoms, 64 k-points): 99 s on 16 vCPUs (Intel Xeon).", "r²SCAN DFPT permittivity and Born charges with their ground state (14 atoms, 64 k-points, further k-points of its own for the field's response): 53 s on 16 vCPUs (Intel Xeon).", "Together these used 41 vCPU-minutes."]}}